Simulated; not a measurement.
{"formula": "RuAl0.733Hf0.267", "space_group": "Pm-3m", "property": "random alloy", "of": {"alloy": "RuAl1-xHfx", "x": 0.267}, "method": {"name": "r²SCAN on a special quasirandom cell of 60 atoms, at 0 K and without the entropy of mixing", "program": "The DFT code, and icet 4.0 for the arrangement", "known_error": "We have no test on such alloys, and in our tests on eight alloys of two metals, the mixing energy missed the measured or fitted one by 17 meV per atom on average, and by 48 in Cu–Au."}, "notes": ["Neither end member was found to have moments, and the cell was calculated without spin.", "The distances are means over each shared site's 8 nearest atoms.", "The formation energy is relative to hcp Ru, fcc Al and hcp Hf.", "Our list of phases has no other structure of this formula, so none was compared."], "values": {"mixing_energy_meV_per_atom": -3.0, "interaction_parameter_eV_per_shared_site": -0.03, "formation_energy_eV_per_atom": -0.756, "density_g_per_cm3": 9.8, "volume_Å3_per_atom": 14.27, "volume_above_vegards_law_percent": 0.7, "mean_nearest_neighbour_distances_Å": {"Ru–Al": 2.63, "Ru–Hf": 2.69}}, "structure": {"cell": {"a": 3.056}, "sites": [["Ru", "1a", 0, 0, 0], [{"Al": 0.733, "Hf": 0.267}, "1b", 0.5, 0.5, 0.5]], "relaxed_in": "r²SCAN", "starting_structure": "one between the relaxed RuAl and HfRu, both begun in the structure of RuAl, which is a measured one from the Crystallography Open Database"}, "ground_state": {"method": "r²SCAN", "program": "dft", "energy_above_hull_meV_per_atom": 6}, "notes_on_the_results": {"notes": ["Among measured and predicted phases the hull is of HfRu6Al5 (Immm) and Hf5Ru6Al (Immm), and lies 9 meV per atom below the end members in this structure, from which the mixing energy is taken.", "The mixing energy takes the end members on the cell's own k-points, and would be −2.9 meV per atom with them on their usual meshes. In our tests on small cells of metals, the k-points left errors of up to 4 meV per atom in the mixing energy.", "The structure is the supercell's average, in RuAl's symmetry, and the atoms lie up to 0.13 Å from its sites. A learned potential took the relaxation's first steps, and DFT finished it."]}, "run_times": {"this_property": ["r²SCAN single point, 15 runs: from 1 s (2 atoms, 2,048 k-points, light settings) to 37 s (2 atoms, 3,600 k-points) on 4 vCPUs, summing to 1.9 min.", "r²SCAN single point (60 atoms, 120 k-points): 7.0 min on 16 vCPUs (AMD EPYC).", "r²SCAN relaxation, 6 runs (2 atoms): from 4 s (11×11×11 k-mesh, 2 steps) to 30 s (686 k-points, spin-polarised, 5 steps) on 4 vCPUs, summing to 92 s.", "r²SCAN relaxation (2 atoms, 6,912 k-points, 4 steps): 5 s on one H100 GPU.", "r²SCAN relaxation (60 atoms, 48 k-points, 5 steps): 14 min on 16 vCPUs (AMD EPYC).", "r²SCAN single point with band energies, 2 runs (2 atoms): 5 s (13×13×13 k-mesh, bands at 288 k-points) and 7 s (1,372 k-points, bands at 231 k-points) on 4 vCPUs (Intel Xeon).", "The learned potential PET-MAD, first guess at the structure, which DFT may not use (2 atoms): 9 s on 4 vCPUs (AMD EPYC).", "The learned potential PET-MAD, relaxations of the shaken end members, with the choice of their supercell (60 atoms): 22 s on 4 vCPUs (Intel Xeon).", "icet and the learned potential PET-MAD, search for a special quasirandom structure, and its relaxation to start DFT from (60 atoms): 24 s on 4 vCPUs (Intel Xeon).", "Together these used 5.9 vCPU-hours and 5 s of an H100.", "Its runs, timed or not, include those on its pure end members."]}}